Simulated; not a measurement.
{"formula": "BiCdO3", "space_group": "R3", "property": "band gap", "method": {"name": "HSE06, without phonons or spin–orbit coupling, but for the values that name the coupling", "program": "dft", "known_error": "In our tests on 31 oxides and halides of Zn, Cd, Ga, In, Ge, Sn or Sb, HSE06's gap was nearly always narrower than the measured one, by 0.55 eV on average."}, "notes": ["HSE06's band edges were sought on its k-mesh, at points where the ground state's bands lie at or near their edges, and where its own levels pointed to a narrower gap. So a place that symmetry doesn't fix is usually taken from those bands, and is only rough.", "The change that spin–orbit coupling makes to the gap is from HSE06 made self-consistent with it.", "Coordinates of k are in the reciprocal axes of the conventional cell."], "structure": {"cell": {"a": 5.816, "c": 14.757}, "sites": [["Bi", "3a", 0, 0, 0], ["Bi", "3a", 0, 0, 0.287], ["Cd", "3a", 0, 0, 0.5045], ["Cd", "3a", 0, 0, 0.7756], ["O", "9b", 0.013, 0.3828, 0.5547], ["O", "9b", 0.023, 0.7338, 0.3811]], "relaxed_in": "r²SCAN", "starting_structure": "a calculated one from the Materials Project"}, "values": {"band_gap_eV": 1.78, "gap_type": "indirect", "valence_top_at": "near k = (0, 0.29, 1.43)", "conduction_bottom_at": "Γ", "least_direct_gap_eV": 2.37, "least_direct_gap_at": "near k = (0.36, −0.12, 0.14)", "band_gap_with_spin_orbit_eV": 1.76, "least_direct_gap_with_spin_orbit_eV": 2.33}, "ground_state": {"method": "r²SCAN", "program": "dft", "energy_above_hull_meV_per_atom": 22, "band_gap_eV": 1.16, "band_gap_with_spin_orbit_eV": 1.15, "magnetic_order": "none"}, "notes_on_the_results": {"notes": ["The remaining notes are on the crystal's structure and ground state.", "Another structure of this formula, one from our own calculations in space group R3 too but with its atoms arranged differently, lies 17 meV per atom below the crystal."]}, "run_times": {"this_property": ["HSE06 single point with band energies, 2 runs (10 atoms): 17 s (3×3×3 k-mesh, bands at 2 k-points) and 25 s (5×5×5 k-mesh, bands at 5 k-points) on 16 vCPUs (AMD EPYC).", "HSE06+SOC single point with band energies (10 atoms, 3×3×3 k-mesh, bands at 2 k-points): 62 s on 16 vCPUs (AMD EPYC).", "Together these used 28 vCPU-minutes."]}}